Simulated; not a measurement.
{"material": "Pd(111) on Ta₂C(01−12) (anti-CdI₂ structure)", "family": "metal films on ceramics with which they would react", "design": {"metal": "Pd(111)", "substrate": "Ta2C(01-12)"}, "interface": "Pd(111) on Ta₂C(01−12) (anti-CdI₂ structure)", "metal_structure": "fcc", "model": "A clean film on a clean face, at 0 K. It is strained to a common cell with at least six of its atoms to a layer, and never to a smaller one or a multiple of that, even where the two lattices match, so it usually meets the face at many different sites. The work of adhesion is the work to part them, or twice the metal's surface energy if that is less. The contact angle follows from it by the Young–Dupré equation.", "method": "r²SCAN+rVV10 with PAW at 450 eV, in the DFT code. The learned potential PET-MAD searched for the face's reconstruction and the film's placing, and DFT relaxed the lowest that it found, with the ceramic's lower half held and the film's outer layers rigid. There is no dipole correction. Each material's crystal and surface energy, and an insulator's band edges, were calculated once beforehand, and aren't among this design's timed runs.", "check_against_measurements": {"summary": "This method failed its check. On 45 pairs that would react, changes in the work of adhesion were 1.3 J/m² from those of liquid drops, mostly read at second hand, where 0.45 was allowed and predicting none gives 0.94. Under half of the large changes had the right sign. The drops' works were divided by 0.78, for temperature. A real drop lies on the products of its reaction, while this film lies on the unreacted crystal. The angle was not scored, and the height and any barrier are unchecked.", "properties": {}}, "work_of_adhesion_J_per_m2": 3.78, "work_to_part_J_per_m2": 4.4, "work_to_part_before_sides_relax_J_per_m2": 5.3, "work_to_part_by_PET_MAD_J_per_m2": 3.8, "contact_angle_degrees": 0, "metal_surface_energy_J_per_m2": 1.89, "ceramic_surface_energy_mean_of_both_faces_J_per_m2": 3.46, "first_layer_above_highest_ceramic_atom_angstrom": 1.79, "first_layer_to_nearest_ceramic_atom": {"Pd–Ta": {"least_angstrom": 2.45, "mean_angstrom": 2.61}, "Pd–C": {"least_angstrom": 2.19, "mean_angstrom": 3.08}}, "in_the_top_angstrom_of_a_cell_of_the_bare_face": "2 Ta and 1 C", "area_angstrom2": 90.5, "film_principal_strains": [0.002, -0.0158], "angle_as_laid_between_film_shortest_in_plane_bond_and_face_shortest_repeat_degrees": 11.1, "k_mesh": [4, 2, 1], "crystals": ["Ta₂C is indexed in P-3m1, with a = 3.103 Å, c = 4.933 Å, as DFT relaxed it. It started from the Crystallography Open Database's entry 8101059, which PET-MAD relaxed first."], "structure_relaxed_by_PET_MAD": {"cell_angstrom": [[0.0, 7.295, 0.0], [-12.411, 0.0, 0.0], [0.0, 0.0, 27.583]], "elements": ["Ta", "Ta", "Ta", "Ta", "C", "C", "C", "C", "Ta", "Ta", "Ta", "Ta", "Ta", "Ta", "Ta", "Ta", "C", "C", "C", "C", "Ta", "Ta", "Ta", "Ta", "Ta", "Ta", "Ta", "Ta", "C", "C", "C", "C", "Ta", "Ta", "Ta", "Ta", "Ta", "Ta", "Ta", "Ta", "C", "C", "C", "C", "Ta", "Ta", "Ta", "Ta", "Ta", "Ta", "Ta", "Ta", "C", "C", "C", "C", "Ta", "Ta", "Ta", "Ta", "Pd", "Pd", "Pd", "Pd", "Pd", "Pd", "Pd", "Pd", "Pd", "Pd", "Pd", "Pd", "Pd", "Pd", "Pd", "Pd", "Pd", "Pd", "Pd", "Pd", "Pd", "Pd", "Pd", "Pd", "Pd", "Pd", "Pd", "Pd", "Pd", "Pd", "Pd", "Pd", "Pd", "Pd", "Pd", "Pd", "Pd", "Pd", "Pd", "Pd", "Pd", "Pd", "Pd", "Pd", "Pd", "Pd", "Pd", "Pd", "Pd", "Pd", "Pd", "Pd", "Pd", "Pd", "Pd", "Pd"], "positions_angstrom": [[-7.756, 5.422, 5.5], [-4.653, 5.422, 5.5], [-1.55, 5.422, 5.5], [-10.859, 5.422, 5.5], [-9.307, 3.929, 5.597], [-6.204, 3.929, 5.597], [-3.102, 3.929, 5.597], [-12.41, 3.929, 5.597], [-7.756, 2.494, 6.101], [-4.653, 2.494, 6.101], [-1.55, 2.494, 6.101], [-10.858, 2.494, 6.101], [-9.308, 0.162, 7.158], [-6.205, 0.162, 7.158], [-3.102, 0.162, 7.158], [-12.411, 0.162, 7.158], [-7.756, 5.945, 7.527], [-4.653, 5.945, 7.527], [-1.551, 5.945, 7.527], [-10.859, 5.945, 7.527], [-9.308, 4.449, 7.847], [-6.205, 4.449, 7.847], [-3.102, 4.449, 7.847], [-12.41, 4.449, 7.847], [-7.757, 2.131, 8.99], [-4.654, 2.131, 8.99], [-1.551, 2.131, 8.99], [-10.86, 2.131, 8.99], [-9.308, 0.624, 9.308], [-6.206, 0.624, 9.308], [-3.103, 0.624, 9.308], [0.0, 0.624, 9.308], [-7.758, 6.417, 9.648], [-4.652, 6.418, 9.646], [-1.55, 6.424, 9.643], [-10.862, 6.422, 9.643], [-9.297, 4.116, 10.787], [-6.217, 4.13, 10.788], [-3.11, 4.117, 10.792], [-12.407, 4.101, 10.773], [-7.753, 2.608, 11.121], [-4.666, 2.625, 11.122], [-1.554, 2.617, 11.136], [-10.849, 2.613, 11.127], [-9.303, 1.092, 11.469], [-6.203, 1.09, 11.47], [-3.102, 1.114, 11.446], [-12.409, 1.104, 11.484], [-7.745, 6.124, 12.865], [-4.663, 6.092, 12.716], [-1.559, 6.092, 12.637], [-10.866, 6.049, 12.597], [-9.303, 4.655, 12.943], [-6.226, 4.644, 12.929], [-3.1, 4.648, 12.954], [-12.412, 4.648, 12.925], [-7.755, 3.154, 13.203], [-4.663, 3.2, 13.21], [-1.512, 3.191, 13.225], [-10.826, 3.159, 13.22], [-13.427, 8.012, 14.363], [-12.618, 12.723, 15.032], [-11.953, 10.083, 15.467], [-16.11, 8.264, 14.177], [-15.307, 5.78, 15.028], [-14.688, 10.268, 15.562], [-18.757, 9.156, 15.002], [-17.983, 6.593, 15.18], [-17.174, 11.256, 15.582], [-21.541, 9.771, 15.344], [-20.655, 7.228, 15.166], [-19.75, 11.886, 15.378], [-23.131, 7.91, 14.26], [-22.381, 12.401, 15.151], [-13.332, 9.686, 17.712], [-12.46, 7.159, 17.225], [-11.566, 11.856, 17.511], [-16.038, 10.245, 17.741], [-15.101, 7.721, 16.988], [-14.205, 12.361, 17.466], [-18.713, 10.765, 17.638], [-17.742, 8.206, 17.462], [-16.828, 12.969, 17.594], [-21.343, 11.335, 17.579], [-20.413, 8.69, 17.552], [-19.525, 6.146, 17.576], [-23.072, 9.181, 17.602], [-22.221, 6.637, 17.452], [-13.064, 11.297, 19.836], [-12.178, 8.692, 19.836], [-11.291, 6.087, 19.836], [-15.724, 11.818, 19.836], [-14.837, 9.213, 19.836], [-13.951, 6.608, 19.836], [-18.383, 12.339, 19.836], [-17.497, 9.734, 19.836], [-16.61, 7.129, 19.836], [-21.043, 12.86, 19.836], [-20.156, 10.255, 19.836], [-19.27, 7.65, 19.836], [-22.816, 10.776, 19.836], [-21.93, 8.171, 19.836], [-13.655, 8.171, 22.083], [-12.769, 12.86, 22.083], [-11.882, 10.255, 22.083], [-16.315, 8.692, 22.083], [-15.428, 6.087, 22.083], [-14.542, 10.776, 22.083], [-18.974, 9.213, 22.083], [-18.088, 6.608, 22.083], [-17.201, 11.297, 22.083], [-21.634, 9.734, 22.083], [-20.747, 7.129, 22.083], [-19.861, 11.818, 22.083], [-23.407, 7.65, 22.083], [-22.52, 12.339, 22.083]]}, "structure_relaxed_by_DFT": {"cell_angstrom": [[0.0, 7.295, 0.0], [-12.411, 0.0, 0.0], [0.0, 0.0, 27.583]], "elements": ["Ta", "Ta", "Ta", "Ta", "C", "C", "C", "C", "Ta", "Ta", "Ta", "Ta", "Ta", "Ta", "Ta", "Ta", "C", "C", "C", "C", "Ta", "Ta", "Ta", "Ta", "Ta", "Ta", "Ta", "Ta", "C", "C", "C", "C", "Ta", "Ta", "Ta", "Ta", "Ta", "Ta", "Ta", "Ta", "C", "C", "C", "C", "Ta", "Ta", "Ta", "Ta", "Ta", "Ta", "Ta", "Ta", "C", "C", "C", "C", "Ta", "Ta", "Ta", "Ta", "Pd", "Pd", "Pd", "Pd", "Pd", "Pd", "Pd", "Pd", "Pd", "Pd", "Pd", "Pd", "Pd", "Pd", "Pd", "Pd", "Pd", "Pd", "Pd", "Pd", "Pd", "Pd", "Pd", "Pd", "Pd", "Pd", "Pd", "Pd", "Pd", "Pd", "Pd", "Pd", "Pd", "Pd", "Pd", "Pd", "Pd", "Pd", "Pd", "Pd", "Pd", "Pd", "Pd", "Pd", "Pd", "Pd", "Pd", "Pd", "Pd", "Pd", "Pd", "Pd", "Pd", "Pd", "Pd", "Pd"], "positions_angstrom": [[-7.756, 5.422, 5.5], [-4.653, 5.422, 5.5], [-1.55, 5.422, 5.5], [-10.859, 5.422, 5.5], [-9.307, 3.929, 5.597], [-6.204, 3.929, 5.597], [-3.102, 3.929, 5.597], [-12.41, 3.929, 5.597], [-7.756, 2.494, 6.101], [-4.653, 2.494, 6.101], [-1.55, 2.494, 6.101], [-10.858, 2.494, 6.101], [-9.308, 0.162, 7.158], [-6.205, 0.162, 7.158], [-3.102, 0.162, 7.158], [-12.411, 0.162, 7.158], [-7.756, 5.945, 7.527], [-4.653, 5.945, 7.527], [-1.551, 5.945, 7.527], [-10.859, 5.945, 7.527], [-9.308, 4.449, 7.847], [-6.205, 4.449, 7.847], [-3.102, 4.449, 7.847], [-12.41, 4.449, 7.847], [-7.757, 2.131, 8.99], [-4.654, 2.131, 8.99], [-1.551, 2.131, 8.99], [-10.86, 2.131, 8.99], [-9.308, 0.624, 9.308], [-6.206, 0.624, 9.308], [-3.103, 0.624, 9.308], [0.0, 0.624, 9.308], [-7.755, 6.413, 9.631], [-4.652, 6.418, 9.625], [-1.547, 6.422, 9.614], [-10.86, 6.419, 9.621], [-9.285, 4.12, 10.767], [-6.208, 4.133, 10.767], [-3.101, 4.12, 10.763], [-12.396, 4.102, 10.745], [-7.747, 2.615, 11.091], [-4.654, 2.628, 11.093], [-1.546, 2.62, 11.099], [-10.843, 2.617, 11.099], [-9.309, 1.088, 11.461], [-6.193, 1.093, 11.453], [-3.091, 1.123, 11.427], [-12.404, 1.112, 11.455], [-7.719, 6.117, 12.802], [-4.656, 6.107, 12.683], [-1.54, 6.104, 12.582], [-10.85, 6.067, 12.588], [-9.284, 4.629, 12.923], [-6.206, 4.608, 12.901], [-3.085, 4.641, 12.918], [-12.396, 4.631, 12.882], [-7.736, 3.091, 13.185], [-4.643, 3.151, 13.189], [-1.498, 3.168, 13.186], [-10.804, 3.128, 13.195], [-13.488, 8.016, 14.298], [-12.592, 12.737, 14.91], [-12.012, 10.104, 15.398], [-16.157, 8.233, 14.175], [-15.293, 5.726, 14.913], [-14.718, 10.268, 15.491], [-18.732, 9.167, 14.991], [-18.015, 6.584, 15.096], [-17.188, 11.272, 15.54], [-21.57, 9.778, 15.281], [-20.678, 7.264, 15.015], [-19.753, 11.879, 15.308], [-23.213, 7.926, 14.27], [-22.362, 12.404, 15.05], [-13.371, 9.652, 17.626], [-12.462, 7.158, 17.028], [-11.591, 11.861, 17.431], [-16.055, 10.203, 17.654], [-15.124, 7.705, 16.807], [-14.221, 12.368, 17.394], [-18.73, 10.746, 17.564], [-17.767, 8.185, 17.414], [-16.833, 12.975, 17.512], [-21.367, 11.333, 17.496], [-20.441, 8.685, 17.464], [-19.552, 6.138, 17.48], [-23.114, 9.169, 17.517], [-22.234, 6.633, 17.337], [-13.091, 11.276, 19.742], [-12.205, 8.67, 19.742], [-11.318, 6.065, 19.742], [-15.751, 11.797, 19.742], [-14.864, 9.191, 19.742], [-13.978, 6.586, 19.742], [-18.41, 12.318, 19.742], [-17.524, 9.712, 19.742], [-16.638, 7.107, 19.742], [-21.07, 12.839, 19.742], [-20.184, 10.234, 19.742], [-19.297, 7.628, 19.742], [-22.843, 10.755, 19.742], [-21.957, 8.149, 19.742], [-13.682, 8.149, 21.988], [-12.796, 12.839, 21.988], [-11.909, 10.234, 21.988], [-16.342, 8.67, 21.988], [-15.455, 6.065, 21.988], [-14.569, 10.754, 21.988], [-19.002, 9.191, 21.988], [-18.115, 6.586, 21.988], [-17.228, 11.276, 21.988], [-21.661, 9.712, 21.988], [-20.774, 7.107, 21.988], [-19.888, 11.797, 21.988], [-23.434, 7.628, 21.988], [-22.548, 12.318, 21.988]]}, "work_of_adhesion_is_capped": "The calculated work to part is larger than the metal's own work of cohesion, so the work of adhesion is the latter. The work to part is the interface's, and a margin of under about 0.1 J/m² doesn't settle which would break first.", "notes_on_the_results": {"warnings": ["By PET-MAD's energies of known phases, these two would react, by 0.20 eV an atom. This is their contact before any new phase has grown."]}, "run_times": ["search of a film's placings with PET-MAD (116 atoms): 102 s on 16 vCPUs (AMD EPYC).", "r²SCAN+rVV10 relaxation of a slab, 5 runs (56 to 116 atoms): 26 to 864 s each on 16 vCPUs (AMD EPYC, Intel Xeon)."]}